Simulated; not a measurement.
{"formula": "Ba4ZnPu3O12", "space_group": "P-1", "property": "refractive index and optical absorption", "method": {"name": "r²SCAN by independent particles, moved to HSE06's gap, without excitons, local fields, phonons or spin–orbit coupling", "program": "dft", "known_error": "We have no test on magnets, and in our tests on 54 other crystals with direct gaps over 1.2 eV, it missed the refractive index measured below the gap by 3% on average."}, "notes": ["Spin–orbit coupling, which is left out, splits a partly filled f shell, and may change the gap and this spectrum markedly.", "The onsets share the error of HSE06's gap. We have no test on such magnets, and in our tests on four magnetic dioxides of actinides HSE06 missed the measured gap by 0.3 eV on average.", "The remaining notes are on the crystal's structure and ground state.", "The crystal's structure is within 0.1 Å of space group C2/m.", "A partly filled 5f shell has several states in r²SCAN, and a calculation can end in one that is up to 0.1 eV per atom above the lowest, with another gap and another ranking of the magnetic orders. An order of the 5f electrons can distort a crystal far more here than it really does: in our tests it strained a cubic one by 3.5%.", "r²SCAN puts the filled 5f levels of plutonium too high and the empty ones too low, so the real gap may be much wider than r²SCAN's, as it was by 1.5 to 2 eV in our tests of three dioxides.", "With spin–orbit coupling a gap in r²SCAN is usually too narrow, so it needn't be nearer the real one than the gap without.", "r²SCAN can choose the wrong magnetic order, or give one to a crystal that really has none."], "caution": "Some of these results are doubtful; see the notes after them.", "structure": {"cell": {"a": 7.439, "b": 7.447, "c": 7.448, "alpha": 109.47, "beta": 108.14, "gamma": 110.6}, "sites": [["Ba", "1a", 0, 0, 0], ["Ba", "1e", 0.5, 0.5, 0], ["Ba", "1f", 0.5, 0, 0.5], ["Ba", "1g", 0, 0.5, 0.5], ["Zn", "1b", 0, 0, 0.5], ["Pu", "1c", 0, 0.5, 0], ["Pu", "1d", 0.5, 0, 0], ["Pu", "1h", 0.5, 0.5, 0.5], ["O", "2i", 0.0352, 0.2999, 0.7635], ["O", "2i", 0.2438, 0.2131, 0.4727], ["O", "2i", 0.2449, 0.4953, 0.2448], ["O", "2i", 0.2531, 0.7961, 0.0493], ["O", "2i", 0.2616, 0.999, 0.7649], ["O", "2i", 0.459, 0.7131, 0.7536]], "relaxed_in": "r²SCAN", "starting_structure": "a calculated one from the Alexandria database"}, "values": {"refractive_index_at_long_wavelengths": 2.14, "electronic_permittivity": 4.57, "refractive_index_at_589_nm": 2.25, "refractive_index_at_589_nm_by_polarisation": {"at 53° from b": 2.12, "at 46° from c": 2.3, "at 44° from a": 2.32}, "birefringence_at_long_wavelengths": 0.111, "birefringence_at_589_nm": 0.198, "abbe_number": null, "onset_of_direct_absorption_at_1_per_μm_eV": 2.55, "onset_above_band_gap_eV": 0.0, "onset_of_direct_absorption_at_10_per_μm_eV": 2.93, "direct_absorption_at_589_nm_per_μm": 0, "efficiency_of_an_ideal_solar_cell_0.5_μm_thick_by_direct_absorption_percent": 9.4}, "ground_state": {"method": "r²SCAN", "program": "dft", "energy_above_hull_meV_per_atom": 19, "magnetic_order": "antiferromagnetic", "kind_of_order_is_decided_in_this_method": false}, "notes_on_the_results": {"notes": ["Every transition is moved up by 1.74 eV, which makes the least direct gap 2.55 eV, as in HSE06. That is also its band gap. The calculated cell, of 40 atoms, is nearly 4 copies of a smaller one, whose bands it folds together, so the least direct gap here may be an indirect gap of that smaller cell.", "The transition across r²SCAN's least direct gap is forbidden or nearly so: its Kane energy 2|p|²/m is under 0.01 eV. No transition at that point up to 3.0 eV higher has a mean Kane energy of 1 eV.", "Some polarisation reaches 1 per μm at 2.55 eV, and at 3.21 eV all of them do, a spread of 0.66 eV. The first polarisation lies at 50° from b and the last at 43° from b, 83° apart. In between, the strongest absorption falls back to 0.01 per μm, at 2.72 eV.", "Up to 10 eV, the mean ε₂, smoothed by 0.1 eV, has peaks of 2.3 at 3.0 eV, 2.4 at 5.0 eV, 4.6 at 7.2 eV and 4.7 at 9.4 eV.", "The mean index rises by 0.2728 from 656 to 486 nm, for an Abbe number of 4.6, which doesn't count, since the crystal absorbs at or near those wavelengths.", "Sunlight (AM1.5G) offers 5.6 mA/cm² above the band gap of 2.55 eV, of which a film 500 nm thick on a mirror, with no reflection at its front, absorbs 4.5. With only the radiative loss of a perfect absorber with that gap, a film's efficiency would be 9.4%. That is as uncertain as the absorption near the edge.", "The shift exceeds the gap that it corrects, so the strength of the absorption near the edge is uncertain. Where that absorption is strong, the index is uncertain too, even at long wavelengths. In a magnet one shift for all transitions is crude, and those within an ion's own shell, which colour many such crystals, are missing. With Pu, spin–orbit coupling could lower the edge by anything from almost nothing to about 1.2 eV, and no value from this spectrum is corrected for that. If p, d or f levels of Pu form a band edge, spin–orbit coupling mixes them, which can brighten a weak or forbidden transition, though not one that parity forbids, and can shrink the spread between polarisations. r²SCAN misplaces the f levels of Pu, so the transitions from or to them are unreliable.", "The remaining notes are on the crystal's structure and ground state.", "The crystal's relaxation began in space group Im-3m with 20 atoms in the primitive cell, and didn't keep that symmetry.", "The ground state's moments on plutonium are the spins alone, without the orbital moments that spin–orbit coupling brings. The real moments on plutonium, and their order, may be quite different, or they may vanish.", "The magnetic order is undecided, since the states that were compared may fill their orbitals differently.", "Against the structure on which the magnetic orders were first compared, the lowest one's relaxation strains the crystal by up to 1.6% and shifts atoms by up to 0.27 Å.", "The ground state's band edges weren't searched for again with spin–orbit coupling, so its gap with that may be too wide."]}, "run_times": {"this_property": ["HSE06 single point with band energies, 2 runs (40 atoms, 16 k-points, bands at 6 k-points, spin-polarised): 2.2 to 2.6 h each on 32 vCPUs.", "PBEsol+U single point, 2 runs (40 atoms, 4 k-points, spin-polarised): 1.7 to 2.0 min each on 4 vCPUs (Intel Xeon).", "PBEsol+U search for the lowest filling of the orbitals (40 atoms, 4 k-points, spin-polarised, light settings): 18 min on 4 vCPUs (Intel Xeon).", "r²SCAN single point with independent-particle optics, with its SCF unconverged, 2 runs (40 atoms, 54 k-points, spin-polarised): 15 min (1 k-point for the optics, 165 empty bands) and 15 min (242 empty bands) on 16 vCPUs (Intel Xeon).", "r²SCAN single point with independent-particle optics, 2 runs (40 atoms, 54 k-points, spin-polarised): 16 min (1 k-point for the optics, 165 empty bands) and 70 min (242 empty bands, k·p interpolation between the k-points) on 32 vCPUs (Intel Xeon).", "Together these used 209 vCPU-hours."]}}